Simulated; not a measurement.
{"formula": "Ag2HgSnSe2S2", "space_group": "Fmm2", "property": "surface energy and work function", "of": {"face": "(1 1 1)", "terminations": ["half a plane of Hg, with S at 0.74 Å beneath it as cut", "half a plane of Hg, with Se at 0.69 Å beneath it as cut"]}, "method": {"name": "r²SCAN+rVV10 on a slab", "program": "dft", "known_error": "In our r²SCAN tests, work functions were 0.2 eV too low on average and up to 0.7 (37 faces of 16 crystals), and five elements' mean surface energies within 21% of measurement; compounds' are untested."}, "notes": ["The surface stress is rough: in our test on one face of a metal, it went from 0.8 to 1.9 N/m with the mesh and the thickness.", "The cut leaves half of one plane on each side, and a face that ends in a whole plane can have very different values.", "The cut breaks 2.5 Ag–S (2.50 Å), 2.5 Ag–Se (2.64 Å), 2.5 Hg–S (2.60 Å) and 2.5 Hg–Se (2.66 Å) bonds per nm², for the two new faces together.", "The slab's two sides differ, so its energy and stress are their means, and any pair of numbers is in the order of the terminations.", "The slab is bare and stoichiometric. A learned potential (PET-OMat) chose its cut and starting positions, from which r²SCAN+rVV10 relaxed it, with its middle held. A reconstruction may have been missed, and no other thickness was tried.", "The values leave out spin–orbit coupling.", "The remaining notes are on the crystal's structure and ground state.", "r²SCAN+rVV10 puts Cu's and Ag's filled d levels too high, so such a compound's gap is typically 0.6 to 1.1 eV too narrow, and can close."], "caution": "Some of these results are doubtful; see the notes after them.", "values": {"mean_surface_energy_J_per_m2": 0.41, "work_function_eV": null, "mean_tensile_surface_stress_averaged_over_directions_N_per_m": 0.0, "outer_atoms_move_out_from_slab_middle_A": [{"Hg": -1.17}, {"Hg": -1.19}]}, "structure": {"cell": {"a": 8.166, "b": 8.421, "c": 12.063}, "sites": [["Ag", "8b", 0.25, 0.25, 0], ["Hg", "4a", 0, 0, 0.2337], ["Sn", "4a", 0, 0, 0.734], ["Se", "8c", 0, 0.2415, 0.8607], ["S", "8d", 0.2375, 0, 0.6119]], "relaxed_in": "r²SCAN+rVV10", "starting_structure": "a calculated one from the Open Quantum Materials Database", "slab": {"atoms": 48, "thickness_A": 15.8, "surface_cell": {"a": 7.28, "b": 11.13, "gamma": 104.1}}}, "ground_state": {"method": "r²SCAN+rVV10", "program": "dft", "energy_above_hull_meV_per_atom": 33, "magnetic_order": "none"}, "notes_on_the_results": {"notes": ["The crystal has next to no gap, but the slab has one of 0.63 eV, and its Fermi level is taken at the middle of that. So its levels are unreliable, and aren't given as values.", "Relaxing moves Hg atoms by up to 1.3 Å, so the values are of a face that has rearranged, and may no longer end as it was cut."]}, "run_times": {"this_property": ["The learned potential PET-OMat, first guess at the structure, which DFT may not use (8 atoms): 8 s on 4 vCPUs (Intel Xeon).", "The learned potential PET-OMat, screening and relaxations of candidate slabs, 3 runs (at most 112 atoms): from 50 s (1 face) to 4.9 min (13 faces) on 16 vCPUs (AMD EPYC), summing to 7.1 min.", "r²SCAN+rVV10 relaxation in a fixed cell, 4 runs (cell with vacuum): from 50 s (24 atoms, 25 k-points, 7 steps) to 3.1 min (48 atoms, 20 k-points, 8 steps) on 16 vCPUs (AMD EPYC), summing to 6.5 min.", "r²SCAN+rVV10 single point, 7 runs: from 20 s (8 atoms, 1,024 k-points) to 2.0 min (48 atoms, 40 k-points, cell with vacuum) on 16 vCPUs, summing to 8.4 min.", "r²SCAN+rVV10 single point with band energies, 3 runs (cell with vacuum): from 64 s (24 atoms, 100 k-points, bands at 38 k-points) to 3.9 min (48 atoms, 40 k-points, bands at 17 k-points) on 16 vCPUs (AMD EPYC), summing to 6.5 min.", "Together these used 7.6 vCPU-hours.", "These runs were for 4 cuts of its faces together."]}}